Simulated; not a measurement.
{"material": "amorphous SiO₂/largely crystalline HfO₂ with an oxide layer of Ra", "family": "dipole layers between amorphous silica and largely crystalline hafnia", "design": {"dopant": "Ra", "codopant": null, "share": 50}, "added_cations_1e14_per_cm2": {"Ra": 7.26}, "method": "Learned potentials made this structure. NEP89 quenched the two films, and PET-MAD relaxed them, and then, with every mass set to 25 u, melted the middle of the stack at 5000 K, held it at 3200 K for 4.5 ps, cooled it to 1400 K in 9 ps and then to 100 K, and relaxed it. r²SCAN at 500 eV (PAW, Γ point, dipole correction) then relaxed it for up to 12 steps, towards 0.12 eV/Å. Atoms tagged 0 stayed where the potentials put them, and those tagged 2 moved as one body. The undoped stacks' and crystalline oxides' values were calculated beforehand in the DFT code, with the same PAW files. A threshold shift is the vacuum step of a blank, which is the same stack with a layer of HfO₂, less this stack's.", "check_against_measurements": "This method missed its check: for six elements, differences between mean shifts were 0.32 V off, where 0.25 was allowed and predicting no change gives 0.44. That supports a large change's direction, and not its size. The other quantities are unchecked. No measured shift was compared for Ra.", "limits": "There is no silicon channel, gate metal or fixed charge, and the layer was put at the interface by hand. The potentials have no explicit long-range electrostatics. PET-MAD's energies favour large dipoles more than r²SCAN's do, so it probably exaggerates differences between layers. The slab's free faces can set its gap. The melt's height is fixed by an assumed volume for each oxide, which the added thickness mostly repeats.", "note": "This is one small glass. Its step scatters from glass to glass by 0.6 to 1.2 V, depending on the layer, so only the mean of many is a prediction. A state's shares are as the DFT code divides it among the atoms, and another division would give other shares.", "zero_of_the_shifts": "The blank only adds HfO₂ to HfO₂, which should shift nothing, yet its vacuum step lies 0.26 ± 0.05 V from that of the stack with no layer, for an unknown cause. So the zero of these shifts is unsure by about that much, and those from the blank were mostly more negative than the measured ones.", "threshold_shift_of_all_cells_V": {"mean": -1.057, "standard_error": 0.083, "cells": 127, "mean_from_the_stack_with_no_layer": -0.793}, "r2SCAN": {"vacuum_step_hafnia_less_silica_eV": -2.252, "slab_gap_eV": 3.093, "highest_filled_state_shares": {"Si": 0.05, "O": 0.93, "Hf": 0.0, "Ra": 0.02}, "lowest_empty_state_shares": {"Si": 0.0, "O": 0.38, "Hf": 0.59, "Ra": 0.03}, "threshold_shift_V": 0.709, "largest_force_left_eV_per_angstrom": 0.239, "dopants": {"Ra": {"effective_coordination_number": 6.44, "oxygen_bond_angstrom": 2.838, "share_of_its_oxygens_on_Si": 0.3, "share_of_its_oxygens_on_Hf": 0.76}}, "Si_O_Si_bridges": 44, "oxygens_on_one_Si": 8, "O_O_bonds": 0}, "structure_from_the_learned_potentials": {"cell_angstrom": [10.5, 10.5, 30.0], "elements": "Si O Si Si Si O O O O Si O O Si O O O O O Si O O Si O O Si Si O Si O Si O O O O Si O O Si O Si O O O Si Si O Si Si Si O Si O O O Si O O O O O O O O Si O O O O O Si O O Hf O Hf O O O O O O Hf O O O Hf Hf O Hf O O Hf Hf Hf O O Hf O Hf O O Hf Hf Hf O Hf O O O Hf O O Hf Hf Hf O O O O O O Hf O O Hf O O O O O O O O O O Hf O O Hf Hf O O O O Ra Ra O O O Ra O Ra O O Ra Ra Ra Ra O O", "tags": "0000100111000100000111001101100111011011100001101100001110011011110010002212121222122121222221112111211221222211221221211221112222211111121111111111111111111111", "positions_angstrom": [[8.664, 9.329, 6.234], [10.185, 8.838, 6.174], [7.684, 6.596, 6.088], [7.259, 2.282, 8.513], [8.932, 8.727, 11.214], [2.057, 10.131, 6.156], [5.978, 1.662, 7.72], [2.953, 5.96, 11.829], [4.89, 7.746, 11.846], [2.803, 2.366, 9.121], [9.453, 3.037, 5.241], [3.985, 9.291, 7.631], [4.941, 5.082, 6.261], [10.395, 0.278, 9.297], [10.035, 4.465, 7.49], [1.264, 8.725, 8.219], [8.048, 9.364, 7.754], [1.68, 3.224, 8.287], [7.469, 8.053, 8.554], [4.004, 10.422, 12.166], [3.593, 7.38, 9.605], [1.469, 0.778, 14.458], [6.226, 5.941, 5.744], [8.746, 0.332, 5.624], [5.255, 4.411, 9.215], [4.086, 6.583, 10.959], [8.416, 2.32, 7.398], [9.292, 1.015, 10.258], [4.109, 3.282, 9.384], [5.539, 1.998, 6.174], [4.389, 0.881, 5.904], [0.54, 4.629, 14.988], [10.369, 8.376, 10.449], [7.813, 1.31, 9.678], [3.386, 0.126, 6.945], [2.49, 1.769, 10.63], [0.453, 4.781, 9.965], [2.026, 5.938, 6.108], [8.924, 7.938, 12.582], [5.172, 9.384, 11.622], [6.721, 3.688, 9.144], [6.88, 1.986, 5.251], [7.811, 8.13, 5.486], [4.512, 8.522, 8.932], [0.859, 4.606, 8.404], [9.856, 2.426, 10.782], [10.007, 4.042, 11.1], [1.22, 8.806, 6.598], [10.346, 3.535, 13.956], [5.23, 5.459, 10.482], [9.922, 4.499, 5.861], [8.8, 5.603, 5.465], [1.813, 5.718, 7.709], [5.887, 7.891, 8.413], [2.598, 0.419, 11.528], [0.417, 4.016, 12.5], [6.516, 9.707, 12.358], [4.932, 5.23, 7.864], [3.539, 5.602, 5.642], [2.003, 9.721, 10.6], [2.67, 1.075, 15.512], [0.9, 5.006, 5.344], [4.987, 9.624, 10.024], [0.772, 9.416, 9.579], [7.833, 8.205, 10.123], [9.03, 10.388, 11.432], [4.967, 3.49, 5.95], [1.839, 7.519, 5.855], [1.712, 0.536, 12.883], [8.409, 1.913, 5.827], [7.998, 6.759, 7.702], [3.024, 1.074, 8.188], [6.204, 5.268, 23.233], [7.316, 3.518, 22.943], [5.385, 10.494, 20.444], [10.037, 0.016, 22.746], [0.286, 2.265, 19.812], [7.646, 1.769, 24.757], [0.571, 10.042, 15.023], [4.837, 1.766, 24.709], [10.036, 3.511, 22.741], [3.54, 0.016, 24.332], [0.839, 5.131, 18.317], [2.067, 0.015, 22.94], [7.317, 0.02, 22.944], [10.422, 5.739, 16.525], [0.952, 1.765, 23.222], [3.774, 9.138, 20.808], [0.954, 8.766, 23.225], [2.395, 8.767, 24.755], [2.395, 1.768, 24.748], [8.792, 3.516, 24.33], [0.954, 5.264, 23.223], [6.85, 10.448, 17.404], [5.927, 1.852, 21.144], [0.501, 2.102, 14.472], [6.205, 8.77, 23.231], [0.114, 9.913, 17.981], [3.421, 7.205, 20.877], [4.674, 7.034, 19.394], [4.788, 0.018, 22.749], [6.629, 6.88, 20.028], [7.656, 6.796, 17.022], [8.791, 0.018, 24.332], [7.648, 5.267, 24.759], [1.753, 3.618, 19.686], [10.089, 1.767, 24.702], [4.838, 5.267, 24.708], [2.066, 7.016, 22.941], [6.201, 1.769, 23.232], [8.415, 9.902, 16.284], [6.256, 5.735, 16.093], [3.54, 7.015, 24.333], [3.538, 3.516, 24.332], [10.247, 8.809, 16.402], [10.034, 7.015, 22.741], [4.838, 8.765, 24.705], [1.49, 7.734, 20.294], [2.395, 5.266, 24.754], [7.117, 0.282, 19.379], [6.112, 5.213, 21.121], [8.794, 7.016, 24.333], [7.648, 8.772, 24.759], [5.468, 0.419, 16.115], [4.033, 1.713, 16.867], [3.255, 5.045, 20.335], [4.787, 7.016, 22.748], [10.09, 5.264, 24.698], [4.787, 3.516, 22.75], [2.067, 3.518, 22.937], [10.09, 8.761, 24.701], [0.602, 5.001, 20.951], [6.866, 8.31, 18.072], [8.668, 6.869, 20.368], [5.541, 3.503, 18.803], [0.028, 6.496, 19.754], [9.676, 7.23, 17.966], [7.316, 7.019, 22.949], [6.685, 3.872, 17.186], [4.722, 3.565, 20.606], [6.418, 8.764, 21.053], [4.529, 0.498, 18.634], [7.099, 5.568, 18.575], [5.016, 3.274, 16.177], [10.093, 1.944, 17.075], [7.529, 0.849, 13.879], [8.772, 3.357, 14.082], [2.566, 2.818, 17.93], [8.718, 4.675, 16.904], [1.012, 7.01, 12.906], [7.495, 2.009, 17.23], [8.518, 3.463, 20.451], [1.197, 7.305, 16.15], [8.702, 4.87, 11.36], [2.064, 0.065, 19.533], [7.222, 5.966, 13.011], [9.028, 9.586, 20.319], [3.662, 5.81, 17.149], [9.068, 7.109, 15.562], [3.095, 2.393, 20.591]]}, "structure_after_r2SCAN": {"cell_angstrom": [10.5, 10.5, 30.0], "elements": "Si O Si Si Si O O O O Si O O Si O O O O O Si O O Si O O Si Si O Si O Si O O O O Si O O Si O Si O O O Si Si O Si Si Si O Si O O O Si O O O O O O O O Si O O O O O Si O O Hf O Hf O O O O O O Hf O O O Hf Hf O Hf O O Hf Hf Hf O O Hf O Hf O O Hf Hf Hf O Hf O O O Hf O O Hf Hf Hf O O O O O O Hf O O Hf O O O O O O O O O O Hf O O Hf Hf O O O O Ra Ra O O O Ra O Ra O O Ra Ra Ra Ra O O", "tags": "0000100111000100000111001101100111011011100001101100001110011011110010002212121222122121222221112111211221222211221221211221112222211111121111111111111111111111", "positions_angstrom": [[8.664, 9.329, 6.234], [10.185, 8.838, 6.174], [7.684, 6.596, 6.088], [7.259, 2.282, 8.513], [8.927, 8.73, 11.186], [2.057, 10.131, 6.156], [5.978, 1.662, 7.72], [2.788, 5.883, 11.682], [4.673, 7.708, 11.867], [2.799, 2.365, 9.122], [9.453, 3.037, 5.241], [3.985, 9.291, 7.631], [4.941, 5.082, 6.261], [10.397, 0.299, 9.27], [10.035, 4.465, 7.49], [1.264, 8.725, 8.219], [8.048, 9.364, 7.754], [1.68, 3.224, 8.287], [7.469, 8.053, 8.554], [3.884, 10.388, 12.212], [3.567, 7.368, 9.535], [0.915, 0.872, 14.275], [6.226, 5.941, 5.744], [8.746, 0.332, 5.624], [5.241, 4.411, 9.214], [3.958, 6.545, 10.902], [8.416, 2.32, 7.398], [9.314, 1.035, 10.248], [4.11, 3.268, 9.371], [5.539, 1.998, 6.174], [4.389, 0.881, 5.904], [0.132, 4.579, 15.044], [10.34, 8.385, 10.396], [7.827, 1.33, 9.68], [3.386, 0.126, 6.945], [2.483, 1.783, 10.629], [0.407, 4.806, 9.936], [2.026, 5.938, 6.108], [8.944, 7.937, 12.54], [5.037, 9.325, 11.67], [6.698, 3.684, 9.113], [6.88, 1.986, 5.251], [7.811, 8.13, 5.486], [4.512, 8.522, 8.932], [0.859, 4.606, 8.404], [9.888, 2.437, 10.789], [9.856, 4.103, 10.987], [1.22, 8.806, 6.598], [9.935, 3.702, 13.84], [5.165, 5.458, 10.473], [9.922, 4.499, 5.861], [8.8, 5.603, 5.465], [1.813, 5.718, 7.709], [5.887, 7.891, 8.413], [2.515, 0.438, 11.539], [0.106, 4.281, 12.473], [6.402, 9.585, 12.388], [4.932, 5.23, 7.864], [3.539, 5.602, 5.642], [1.972, 9.734, 10.59], [1.908, 1.25, 15.495], [0.9, 5.006, 5.344], [4.925, 9.598, 10.066], [0.757, 9.427, 9.563], [7.808, 8.206, 10.122], [9.013, 10.392, 11.401], [4.967, 3.49, 5.95], [1.839, 7.519, 5.855], [1.537, 0.614, 12.822], [8.409, 1.913, 5.827], [7.998, 6.759, 7.702], [3.024, 1.074, 8.188], [5.425, 5.421, 22.944], [6.537, 3.671, 22.653], [4.613, 10.652, 20.146], [9.258, 0.168, 22.456], [-0.468, 2.479, 19.638], [6.867, 1.922, 24.467], [-0.045, 10.148, 14.727], [4.058, 1.918, 24.419], [9.257, 3.664, 22.451], [2.761, 0.168, 24.042], [0.159, 5.328, 18.155], [1.289, 0.167, 22.65], [6.538, 0.173, 22.654], [9.816, 5.905, 16.322], [0.173, 1.918, 22.932], [3.016, 9.28, 20.57], [0.175, 8.918, 22.935], [1.616, 8.919, 24.465], [1.616, 1.921, 24.458], [8.013, 3.668, 24.04], [0.175, 5.417, 22.934], [6.29, 10.633, 17.046], [5.198, 1.999, 20.878], [-0.115, 2.137, 14.096], [5.426, 8.922, 22.942], [-0.66, 10.136, 17.652], [2.635, 7.384, 20.608], [3.869, 7.217, 19.103], [4.009, 0.171, 22.459], [5.836, 7.056, 19.645], [7.002, 6.827, 16.747], [8.012, 0.17, 24.042], [6.869, 5.419, 24.469], [1.023, 3.805, 19.529], [9.31, 1.919, 24.412], [4.059, 5.42, 24.418], [1.287, 7.168, 22.651], [5.422, 1.921, 22.943], [7.714, 9.883, 15.857], [5.676, 5.785, 15.732], [2.761, 7.167, 24.043], [2.759, 3.668, 24.042], [9.569, 8.958, 16.122], [9.256, 7.167, 22.452], [4.059, 8.918, 24.415], [0.651, 7.984, 20.148], [1.616, 5.418, 24.464], [6.305, 0.389, 19.042], [5.348, 5.355, 20.832], [8.015, 7.169, 24.043], [6.869, 8.925, 24.469], [4.708, 0.516, 16.065], [3.327, 1.877, 16.785], [2.56, 5.207, 20.08], [4.008, 7.169, 22.459], [9.311, 5.416, 24.408], [4.008, 3.668, 22.46], [1.288, 3.67, 22.647], [9.311, 8.914, 24.411], [-0.083, 5.207, 20.77], [6.276, 8.34, 17.904], [7.885, 6.846, 20.054], [4.831, 3.482, 18.503], [-0.708, 6.656, 19.529], [9.07, 7.449, 17.736], [6.537, 7.172, 22.659], [6.0, 3.96, 16.886], [4.006, 3.71, 20.308], [5.655, 8.887, 20.781], [3.59, 0.698, 18.526], [6.204, 5.636, 18.26], [4.299, 3.394, 15.961], [9.652, 2.259, 16.84], [7.493, 0.975, 13.573], [8.355, 3.693, 13.939], [1.844, 3.082, 17.748], [8.074, 4.858, 16.822], [0.935, 7.059, 12.873], [6.924, 2.12, 16.858], [7.684, 3.735, 20.133], [0.573, 7.426, 15.874], [8.456, 4.775, 11.056], [1.188, 0.233, 19.413], [7.066, 6.049, 12.799], [8.226, 9.64, 20.008], [2.982, 5.749, 16.896], [8.449, 7.135, 15.339], [2.355, 2.566, 20.392]]}, "run_times": ["melt and quench of 2 cells with the learned potential PET-MAD, 64 runs (160 atoms): 1,939 to 7,159 s each on 4 vCPUs (AMD EPYC, Intel Xeon).", "r²SCAN relaxation, 127 runs (160 atoms): 325 to 2,593 s each on 16 vCPUs (AMD EPYC, Intel Xeon).", "HSE06 single point, 4 runs (160 atoms): 514 to 801 s each on 16 vCPUs (AMD EPYC, Intel Xeon)."]}